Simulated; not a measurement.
{"formula": "Ba3Fe3TaSi2O14", "space_group": "P321", "property": "refractive index and optical absorption", "method": {"name": "r²SCAN+U by independent particles, moved to HSE06's gap, without excitons, local fields, phonons or spin–orbit coupling", "program": "dft", "known_error": "We have no test on magnets, and in our tests on 54 other crystals with direct gaps over 1.2 eV, it missed the refractive index measured below the gap by 3% on average."}, "notes": ["In a magnet one shift for all transitions is crude, and those within an ion's own shell, which colour many such crystals, are missing.", "The onsets share the error of HSE06's gap. In our tests on 44 magnetic insulators of 3d metals, HSE06 missed the measured gap, mostly an edge of absorption, by 0.7 eV on average, and was usually too wide.", "The remaining notes are on the crystal's structure and ground state.", "In our tests on oxides, the gap in r²SCAN with a U missed measured ones by 0.5 eV on average, and was about as often too wide as too narrow.", "r²SCAN+U can choose the wrong magnetic order, or give one to a crystal that really has none."], "caution": "Some of these results are doubtful; see the notes after them.", "values": {"refractive_index_at_long_wavelengths": 1.87, "electronic_permittivity": 3.48, "refractive_index_at_589_nm": 1.91, "refractive_index_at_589_nm_by_polarisation": {"across c": 1.89, "along c": 1.95}, "birefringence_at_long_wavelengths": 0.052, "birefringence_at_589_nm": 0.061, "abbe_number": 28, "onset_of_direct_absorption_at_1_per_μm_eV": 4.38, "onset_above_band_gap_eV": 0.29, "onset_of_direct_absorption_at_10_per_μm_eV": 4.65, "direct_absorption_at_589_nm_per_μm": 0, "efficiency_of_an_ideal_solar_cell_0.5_μm_thick_by_direct_absorption_percent": 0.0}, "structure": {"cell": {"a": 8.58, "c": 5.248}, "sites": [["Ba", "3e", 0.4321, 0, 0], ["Fe", "3f", 0.7477, 0, 0.5], ["Ta", "1a", 0, 0, 0], ["Si", "2d", "1/3", "2/3", 0.5232], ["O", "2d", "1/3", "2/3", 0.2188], ["O", "6g", 0.101, 0.2158, 0.2233], ["O", "6g", 0.177, 0.7017, 0.6474]], "relaxed_in": "r²SCAN+U (U = 2.5 eV on Fe)", "starting_structure": "a calculated one from the Materials Project"}, "ground_state": {"method": "r²SCAN+U", "program": "dft", "energy_above_hull_meV_per_atom": 0, "magnetic_order": "ferrimagnetic", "kind_of_order_is_decided_in_this_method": false}, "notes_on_the_results": {"notes": ["Every transition is moved up by 1.14 eV, which makes the least direct gap 4.28 eV, as in HSE06. The band gap in HSE06 is 4.10 eV, and without a phonon or the flip of a spin nothing is absorbed between the two.", "The transition across r²SCAN+U's least direct gap, at L, is forbidden or nearly so: its Kane energy 2|p|²/m is under 0.01 eV. The first transition at that point whose mean Kane energy is 1 eV or more lies 1.24 eV higher.", "Some polarisation reaches 1 per μm at 4.30 eV, and at 4.41 eV all of them do, a spread of 0.10 eV. By axis, it is first reached at 4.36 eV across c and 4.41 eV along c.", "Up to 11 eV, the mean ε₂, smoothed, has peaks of 2.5 at 5.1 eV, 2.6 at 7.4 eV and 2.9 at 9.2 eV.", "The order of its spins splits polarisations that the given structure makes alike, so the spread of the onsets is unsure, and the birefringence may owe something to that order.", "The remaining notes are on the crystal's structure and ground state.", "The magnetic order is undecided, since most of the net moment is that of Fe spins, alone or in chains or layers, on which the other spins' couplings largely cancel, and no order was obtained that differs only in that these alternate.", "A non-collinear magnetic order, of which none was calculated, is likely to be lower."]}, "run_times": {"this_property": ["HSE06 single point with band energies (23 atoms, 36 k-points, bands at 2 k-points, spin-polarised): 16 min on 16 vCPUs (AMD EPYC).", "r²SCAN+U single point with independent-particle optics, 2 runs (23 atoms, 144 k-points, spin-polarised): 1.9 min (1 k-point for the optics, 72 empty bands) and 19 min (106 empty bands) on 16 vCPUs.", "Together these used 9.8 vCPU-hours."]}}